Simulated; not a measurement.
{"formula": "Y3Pt4Ge6", "space_group": "P2_1/m", "property": "vacancy", "of": {"defect": "Y vacancy", "site": ["Y", "2e", 0.7657, 0.25, 0.0621], "charge": 0}, "method": {"name": "r²SCAN supercell, relaxed in a fixed cell", "program": "dft", "known_error": "In 25 pure metals the vacancy's energy was 0.3 eV from the measured one on average and up to 1.1 eV off; no alloy or metallic compound was checked, and of magnetic compounds only two oxides, whose O vacancies were 0.3 and 0.9 eV too high."}, "notes": ["It is in a supercell of 78 atoms that repeats every 9.7 Å.", "In the compound the chemical potential of Y is at most its element's, and wherever it is lower, the vacancy costs less by as much.", "An element's sites are numbered in the order in which the structure lists them.", "The values leave out spin–orbit coupling."], "structure": {"cell": {"a": 8.725, "b": 4.323, "c": 13.298, "beta": 99.53}, "sites": [["Y", "2e", 0.066, 0.25, 0.3136], ["Y", "2e", 0.5895, 0.25, 0.3114], ["Y", "2e", 0.7657, 0.25, 0.0621], ["Pt", "2e", 0.1508, 0.25, 0.5901], ["Pt", "2e", 0.4684, 0.25, 0.8753], ["Pt", "2e", 0.6459, 0.25, 0.5987], ["Pt", "2e", 0.9681, 0.25, 0.8747], ["Ge", "2e", 0.1188, 0.25, 0.0655], ["Ge", "2e", 0.1939, 0.25, 0.7772], ["Ge", "2e", 0.3767, 0.25, 0.4988], ["Ge", "2e", 0.4139, 0.25, 0.0658], ["Ge", "2e", 0.6948, 0.25, 0.782], ["Ge", "2e", 0.8736, 0.25, 0.5059]], "relaxed_in": "r²SCAN", "starting_structure": "a calculated one from the Materials Project"}, "values": {"formation_energy_with_its_atom_put_in_its_element_eV": 3.52, "the_same_with_no_atom_moved_eV": 3.91, "element_as": "hcp Y (space group P6_3/mmc, ferromagnetic in r²SCAN, unlike the real metal; the moments lower that metal by about 40 meV per Y atom)", "change_of_net_moment_muB": 0.0}, "ground_state": {"method": "r²SCAN", "program": "dft", "energy_above_hull_meV_per_atom": 0, "magnetic_order": "none"}, "notes_on_the_results": {"notes": ["Of the sites that DFT relaxed, the cheapest is Y3.", "Relaxing moves the nearest atoms: 8 Ge by 0.03 to 0.23 Å inwards; 6 Pt by 0.05 Å outwards on average.", "The vacancy is set against the supercell relaxed without it, which lies 0.10 eV under the undistorted crystal. A learned potential (PET-OMat) gave DFT its first guesses, and found no other low minimum by pushing the atoms around this vacancy. From the undistorted crystal, DFT reached the same energy. Also relaxed: Y2, 0.56 eV higher (its largest move is Ge's 0.30 Å); Y1, 0.58 eV higher (its largest move is Ge's 0.29 Å). That comparison is only on the relaxation's coarser k-points."]}, "run_times": {"this_property": ["The learned potential PET-OMat, relaxations of a supercell with a vacancy (77 atoms, 3 defect positions): 58 s on 16 vCPUs (AMD EPYC).", "r²SCAN relaxation in a fixed cell, 5 runs (12 k-points): from 87 s (78 atoms, 6 steps) to 5.1 min (77 atoms, 12 steps) on 16 vCPUs (Intel Xeon), summing to 18 min.", "r²SCAN single point, 14 runs: from 57 s (77 atoms, 12 k-points) to 16 min (78 atoms, 120 k-points) on 16 vCPUs (Intel Xeon), summing to 60 min.", "r²SCAN single point (26 atoms, 36 k-points): 30 s on 4 vCPUs (Intel Xeon).", "Together these used 21 vCPU-hours.", "Its runs, timed or not, include those on the perfect crystal, but not any shared ones behind its element's energy."]}}